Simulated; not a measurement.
{"formula": "CsErSiS4", "space_group": "P2_12_12_1", "property": "Pockels effect", "method": {"name": "r²SCAN perturbation theory for χ⁽²⁾, the Raman tensors and the Born charges, and r²SCAN+rVV10 finite displacements for the vibrations at Γ, in a clamped cell at 0 K and at low optical frequency", "program": "Our DFT code, with our own scripts for combining those by Veithen, Gonze and Ghosez's formula", "known_error": "In our tests on ten bulk crystals with gaps over 1.5 eV in r²SCAN, a main entry was typically 16% from the measured one and 0.6 to 1.3 times it, but three or four times off against films of AlN and GaN, and other entries were rougher."}, "notes": ["r is in Voigt's notation, with x, y and z along a, b and c. Symmetry gives the entries that aren't listed, and all change sign in the inverted crystal.", "Each largest value is over all polarisations of the light and directions of the field. The field's sense, which isn't given, is the one that makes r positive, and its parts' signs follow that.", "A field E changes the refractive index n by −n³rE/2.", "The tests that give the known error had no compound of Er.", "The remaining notes are on the crystal's structure and ground state.", "Er is calculated as trivalent, with its 4f electrons held in the core, so their moment and levels are left out. Its PAW file is pslibrary's, regenerated with an added f projector that was set by agreement with VASP.", "The gap in r²SCAN+rVV10 is usually too narrow, but the 4f levels that are left out, above all Pr's and Tb's, can really lie inside a wide gap, and make the real one narrower still."], "values": {"largest_r_pm_per_V": 0.7, "largest_n3r_pm_per_V": 6.1, "largest_n3r_over_the_permittivity_along_the_field_pm_per_V": 0.65, "of_the_largest_r": {"light_polarised": "at θ = 45° from z and φ = 0° from x", "field": "along b", "electrons_part_pm_per_V": 0.16, "ions_part_pm_per_V": 0.55, "clamped_permittivity_along_the_field": 9.43, "vibrations_that_give_most": [{"frequency_cm-1": 103, "part_pm_per_V": 0.43, "kinetic_energy": "67% on S and 24% on Er"}, {"frequency_cm-1": 137, "part_pm_per_V": 0.17, "kinetic_energy": "79% on S and 12% on Si"}, {"frequency_cm-1": 278, "part_pm_per_V": -0.17, "kinetic_energy": "91% on S"}]}, "r_pm_per_V": {"r52": 0.7, "r63": 0.3, "r41": 0.23}, "electrons_parts_pm_per_V": {"r52": 0.16, "r63": 0.13, "r41": 0.16}, "ions_parts_pm_per_V": {"r52": 0.55, "r63": 0.17, "r41": 0.07}, "refractive_indices_for_light_polarised": {"along a": 2.159, "along b": 2.119, "along c": 1.953}}, "structure": {"cell": {"a": 6.267, "b": 6.633, "c": 17.537}, "sites": [["Cs", "4a", 0.001, 0.0102, 0.0309], ["Er", "4a", 0.2078, 0.5186, 0.7281], ["Si", "4a", 0.2098, 0.0205, 0.3324], ["S", "4a", 0.0571, 0.5155, 0.0955], ["S", "4a", 0.0641, 0.7465, 0.8528], ["S", "4a", 0.1021, 0.2459, 0.8437], ["S", "4a", 0.1055, 0.0769, 0.2196]], "relaxed_in": "r²SCAN+rVV10", "starting_structure": "a measured one from the Crystallography Open Database"}, "ground_state": {"method": "r²SCAN+rVV10", "program": "our DFT code", "energy_above_hull_meV_per_atom": 0, "magnetic_order_without_4f_moments": "none"}, "notes_on_the_results": {"notes": ["The electrons' response keeps r²SCAN's own gap, which is about 3.4 eV on its k-mesh, though a mesh can miss the band edges. The cell is clamped, as above its acoustic resonances, so the part that a piezoelectric strain adds is left out.", "The product n³r is largest for about the same light and field as r.", "The ratio of n³r to the clamped permittivity along the field is largest for about the same light and field as r."]}, "run_times": {"this_property": ["Our DFT code, r²SCAN DFPT Raman tensors and χ⁽²⁾ with their ground state (28 atoms, 9 k-points, 72-point k-mesh for the field's response in a reduced basis): 43 min on 16 vCPUs (Intel Xeon).", "Our DFT code, r²SCAN+rVV10 finite-difference Γ-point phonons with their ground state (28 atoms, 18 k-points): 37 min on 16 vCPUs (AMD EPYC).", "Our DFT code, r²SCAN DFPT permittivity and Born charges with their ground state (28 atoms, 18 k-points, 4×4×4 k-mesh for the field's response in a reduced basis): 6.0 min on 16 vCPUs (AMD EPYC).", "Together these used 23 vCPU-hours."]}}